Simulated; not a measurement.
{"formula": "Ba2ScO4", "space_group": "I4/mmm", "property": "vacancy", "of": {"defect": "Ba vacancy", "charge": 0}, "method": {"name": "r²SCAN supercell, relaxed in a fixed cell", "program": "dft", "known_error": "In 25 pure metals the vacancy's energy was 0.3 eV from the measured one on average and up to 1.1 eV off; no alloy or metallic compound was checked, and of magnetic compounds only two oxides, whose O vacancies were 0.3 and 0.9 eV too high."}, "notes": ["It is in a ferromagnetic supercell of 49 atoms that repeats every 9.3 Å.", "In the compound the chemical potential of Ba is at most its element's, and wherever it is lower, the vacancy costs less by as much.", "The remaining notes are on the crystal's structure and ground state.", "r²SCAN can give a metal moments that are too large, or that the real one lacks, and can choose the wrong order."], "caution": "The crystal's structure or ground state is in some doubt; see the notes after the results.", "values": {"formation_energy_with_its_atom_put_in_its_element_eV": 7.26, "the_same_with_no_atom_moved_eV": 9.4, "element_as": "bcc Ba (space group Im-3m)", "change_of_net_moment_muB": 0.0}, "structure": {"cell": {"a": 4.175, "c": 13.335}, "sites": [["Ba", "4e", 0, 0, 0.3579], ["Sc", "2a", 0, 0, 0], ["O", "4c", 0, 0.5, 0], ["O", "4e", 0, 0, 0.1591]], "relaxed_in": "r²SCAN", "starting_structure": "a calculated one from the Open Quantum Materials Database"}, "ground_state": {"method": "r²SCAN", "program": "dft", "energy_above_hull_meV_per_atom": 57, "magnetic_order": "ferromagnetic"}, "notes_on_the_results": {"notes": ["Relaxing moves the nearest atoms: 9 O by between 1.47 Å inwards and 0.34 Å outwards. That counts only the distance from the site, and the whole move is up to 2.53 Å. The distances that shorten by 0.4 Å or more, to under 3.6 Å, are 1 O–O from 3.82 to 1.27 Å, 1 Ba–O from 4.95 to 3.03 Å, 1 O–O from 2.98 to 2.50 Å and 1 O–O from 4.18 to 2.67 Å.", "One O lies 6.4 Å away, about as far as the supercell reaches, yet its bond to one Sc, which is 4.8 Å from the defect, goes from 2.12 to 1.95 Å. So the distortion may be that of the defect and its copies together, and a lone one's may differ. A learned potential (PET-OMat) gave DFT its first guess. It also pushed the atoms around this vacancy to look for other minima, and the lowest that it reached in that way led DFT to the form that counts. Such a search can miss a still lower one. Also relaxed: the same site from its first guess, 1.12 eV higher (its largest move is O's 0.42 Å). That comparison is only on the relaxation's coarser k-points.", "The remaining notes are on the crystal's structure and ground state.", "The crystal's carriers and moments are those of holes in its anions' p bands. A functional without exact exchange spreads such holes too far, and so can a hybrid on the same symmetric structure. A real crystal would probably trap them, on single anions or in bonds between two, and not be a magnetic metal."]}, "run_times": {"this_property": ["The learned potential PET-OMat, relaxations of a supercell with a vacancy (48 atoms, 1 defect position): 34 s on 16 vCPUs (AMD EPYC).", "r²SCAN relaxation in a fixed cell, 4 runs (24 k-points, spin-polarised): from 1.9 min (48 atoms, 13 steps) to 3.4 min (48 atoms, 17 steps) on 16 vCPUs (AMD EPYC), summing to 11 min.", "r²SCAN single point, 3 runs (spin-polarised): from 63 s (48 atoms, 24 k-points) to 5.8 min (48 atoms, 180 k-points) on 16 vCPUs (AMD EPYC), summing to 8.0 min.", "r²SCAN single point (7 atoms, 168 k-points, spin-polarised): 14 s on 4 vCPUs (AMD EPYC).", "Together these used 5.2 vCPU-hours.", "Its runs, timed or not, include those on the perfect crystal, but not any shared ones behind its element's energy."]}}